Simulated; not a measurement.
{"formula": "BaIr2F12", "space_group": "P-1", "property": "refractive index and optical absorption", "method": {"name": "r²SCAN+rVV10 by independent particles, moved to HSE06's gap, without excitons, local fields, phonons or spin–orbit coupling", "program": "dft", "known_error": "In our test on PbTe, whose gap spin–orbit coupling nearly closes, this method falsely made it a solar cell of 28% efficiency."}, "notes": ["Spin–orbit coupling, which is left out, may change the gap and this spectrum.", "The onsets share the error of HSE06's gap. In our one test on a magnet of a 4d or 5d metal HSE06's gap was about 2 eV wider than the measured one, and in 44 magnetic insulators of 3d metals it missed by 0.7 eV on average.", "Coordinates of k are in the reciprocal axes of the conventional cell.", "The remaining notes are on the crystal's structure and ground state.", "The ground state's two gaps alone don't show whether spin–orbit coupling has inverted the bands.", "Without a U, the gap in r²SCAN+rVV10 of a compound with moments on an open d shell can be several times too narrow.", "With spin–orbit coupling a gap in r²SCAN+rVV10 is usually too narrow, unless the bands are inverted, so it needn't be nearer the real one than the gap without.", "The magnetic orders were compared without spin–orbit coupling, which is strong on Ir, and can change which is lowest.", "r²SCAN+rVV10 can choose the wrong magnetic order, or give one to a crystal that really has none."], "caution": "Some of these results are doubtful; see the notes after them.", "values": {"refractive_index_at_long_wavelengths": 1.79, "electronic_permittivity": 3.19, "refractive_index_at_589_nm": 2.41, "refractive_index_at_589_nm_by_polarisation": {"nearly perpendicular to the ab plane": 1.82, "at 11° from a": 2.45, "along b": 2.91}, "birefringence_at_long_wavelengths": 0.076, "birefringence_at_589_nm": 1.093, "abbe_number": null, "onset_of_direct_absorption_at_1_per_μm_eV": 2.06, "onset_above_band_gap_eV": 0.02, "onset_of_direct_absorption_at_10_per_μm_eV": 2.09, "direct_absorption_at_589_nm_per_μm": 14, "efficiency_of_an_ideal_solar_cell_0.5_μm_thick_by_direct_absorption_percent": 11.4}, "structure": {"cell": {"a": 4.872, "b": 4.965, "c": 8.716, "alpha": 92.6, "beta": 102.25, "gamma": 97.04}, "sites": [["Ba", "1a", 0, 0, 0], ["Ir", "2i", 0.3129, 0.3954, 0.725], ["F", "2i", 0.0449, 0.8254, 0.3037], ["F", "2i", 0.1544, 0.6806, 0.623], ["F", "2i", 0.2247, 0.5363, 0.9135], ["F", "2i", 0.3315, 0.3725, 0.2247], ["F", "2i", 0.398, 0.239, 0.5513], ["F", "2i", 0.4619, 0.1108, 0.8519]], "relaxed_in": "r²SCAN+rVV10", "starting_structure": "a calculated one from the Open Quantum Materials Database"}, "ground_state": {"method": "r²SCAN+rVV10", "program": "dft", "energy_above_hull_meV_per_atom": 0, "magnetic_order": "antiferromagnetic", "kind_of_order_is_decided_in_this_method": false}, "notes_on_the_results": {"notes": ["Spin–orbit coupling takes much of r²SCAN+rVV10's gap, so this spectrum, which lacks it, may be far from the real one.", "Every transition is moved up by 1.57 eV, which makes the least direct gap 2.06 eV, as in HSE06. The band gap in HSE06 is 2.04 eV, and without phonons nothing is absorbed between the two.", "The transition across r²SCAN+rVV10's least direct gap, at the zone-boundary point k = (0, 0.5, 0), is forbidden or nearly so: its Kane energy 2|p|²/m is under 0.01 eV. No transition at that point up to 3.0 eV higher has a mean Kane energy of 1 eV. But absorption is strong just above that gap, so the transition across the least direct gap doesn't describe the edge.", "Some polarisation reaches 1 per μm at 2.06 eV, but from 2.31 to 2.51 eV none does, and only at 2.56 eV do they all. The first polarisation lies along a and the last at 30° from b, 52° apart. In between, the strongest absorption falls back to 0.00 per μm, at 2.40 eV.", "Up to 9 eV, the mean ε₂, smoothed by 0.1 eV, has 5 peaks, of which the lowest in energy and the most prominent are 1.8 at 2.1 eV, 0.49 at 3.3 eV, 3.0 at 5.4 eV and 0.74 at 6.8 eV.", "Light of 589 nm lies above the direct gap, so the index there is the real part of a complex one, which we haven't tested and which can change fast with the wavelength. The mean index doesn't rise from 656 nm to 486, where it is 1.96 and 1.81, so it has no Abbe number.", "Sunlight (AM1.5G) offers 13.7 mA/cm² above the band gap of 2.04 eV, of which a film 500 nm thick on a mirror, with no reflection at its front, absorbs 7.2. With only the radiative loss of a perfect absorber with that gap, a film's efficiency would be 11.4%. That is as uncertain as the absorption near the edge.", "The shift exceeds the gap that it corrects, so the strength of the absorption near the edge is uncertain. Where that absorption is strong, the index is uncertain too, even at long wavelengths. In a magnet one shift for all transitions is crude, and those within an ion's own shell, which colour many such crystals, are missing. Local fields would lower the index and the absorption most for light polarised perpendicular to its layers. In our tests on four layered semiconductors, that index less the one within the layers was 0.2 to 0.6 too high, so a large birefringence may be half the real one, and a small one many times too small or of the wrong sign. If p, d or f levels of Ir form a band edge, spin–orbit coupling mixes them, which can brighten a weak or forbidden transition, though not one that parity forbids, and can shrink the spread between polarisations.", "A weaker band lies below the main absorption, and the onset at 1 per μm may be either's.", "The remaining notes are on the crystal's structure and ground state.", "The crystal's relaxation began in space group P1 with 15 atoms in the primitive cell, and ended within 0.03 Å of the higher symmetry of space group P-1.", "The magnetic order is undecided, since the lowest states are too close to rank with confidence.", "The gap depends on the order: in r²SCAN+rVV10 and on the same k-points, another state, with a net moment of 4.0 μB per formula unit, has a gap that is 0.09 eV narrower.", "By the formula's charges, its Ir has four 5d electrons, and in an octahedron spin–orbit coupling usually leaves such an ion with no moment (J = 0). So the real crystal may well have no moments on Ir, and no order of them. In our tests K₂OsBr₆ and Ba₂YIrO₆ kept their moments even with the coupling, though both are really non-magnetic (Warzanowski et al., doi:10.1103/PhysRevB.108.125120, 2023; and Hammerath et al., arXiv:1707.06027, 2017)."]}, "run_times": {"this_property": ["HSE06 single point with band energies (15 atoms, 50 k-points, bands at 7 k-points, spin-polarised): 66 s on 16 vCPUs (AMD EPYC).", "r²SCAN+rVV10 single point with independent-particle optics (15 atoms, 192 k-points, 124 bands, k·p interpolation between the k-points, spin-polarised): 1.8 min on 16 vCPUs (AMD EPYC).", "r²SCAN+rVV10 single point with independent-particle optics (15 atoms, 192 k-points, 1 k-point for the optics, 33 empty bands, spin-polarised): 1.8 min on 16 vCPUs (AMD EPYC).", "Together these used 75 vCPU-minutes."]}}